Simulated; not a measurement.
{"formula": "Ca2RuO4", "space_group": "Pbca", "property": "effective masses", "method": {"name": "r²SCAN without spin–orbit coupling or phonons, as the bare bands' conductivity masses, averaged over each edge's carriers at 300 K", "program": "The DFT code and BoltzTraP2 26.3.1", "known_error": "We have no test on magnets or on bands as narrow as its electrons', whose masses depend strongly on the functional, and whose real carriers often hop as small polarons."}, "notes": ["A carrier's mass is the harmonic mean over directions.", "The distance to the next band is the least at one k-point, among the states within 0.1 eV of the edge.", "The moments are held in their order, which a real crystal may have lost at 300 K. Another order, even of nearly the same energy, can halve or double a heavy mass.", "Values are capped at 50 mₑ. A heavier mass is only rough, and the interpolation's noise can make it far too light.", "Coordinates of k are in the reciprocal axes of the conventional cell.", "The remaining notes are on the crystal's structure and ground state.", "r²SCAN can choose the wrong magnetic order, or give one to a crystal that really has none."], "caution": "Some of these results are doubtful; see the notes after them.", "values": {"electron_mass_mₑ": 5.8, "electron_masses_by_direction_mₑ": {"along c": 2.8, "along b": 7.9, "along a": 25}, "electron_density_of_states_mass_mₑ": 7.5, "effective_density_of_conduction_states_at_300_K_per_cm3": 5.2e+20, "conduction_bottom_at": "zone-boundary point k = (0.5, 0, 0)", "distance_to_the_next_conduction_band_of_its_spin_eV": 0.0, "hole_mass_mₑ": 2.9, "hole_masses_by_direction_mₑ": {"along b": 1.7, "along a": 2.3, "along c": "over 50"}, "hole_density_of_states_mass_mₑ": 10, "effective_density_of_valence_states_at_300_K_per_cm3": 8.5e+20, "valence_top_at": "near k = (0.02, 0.31, 0.45)", "distance_to_the_next_valence_band_of_its_spin_eV": 0.0}, "structure": {"cell": {"a": 5.356, "b": 5.728, "c": 11.631}, "sites": [["Ca", "8c", -0.0004, 0.0675, 0.3532], ["Ru", "4a", 0, 0, 0], ["O", "8c", 0.0754, 0.0248, 0.8357], ["O", "8c", 0.1897, 0.1965, 0.5295]], "relaxed_in": "r²SCAN", "starting_structure": "a measured one from the Crystallography Open Database"}, "ground_state": {"method": "r²SCAN", "program": "dft", "energy_above_hull_meV_per_atom": 21, "magnetic_order": "antiferromagnetic"}, "notes_on_the_results": {"notes": ["Holes, whose edge lies at a point near k = (0.02, 0.31, 0.45): 1.67 mₑ along b, 2.33 along a and 1800 along c, with a harmonic mean of 2.92. Their density-of-states mass, with all bands and valleys, is 10.5 mₑ. At the edge's own wavevector, the next band of its spin lies 0.01 eV lower. Among the states within 0.1 eV of the edge, that vertical distance falls to zero.", "HSE06 puts the conduction bottom at Γ, so the electrons' masses may differ from these.", "The gap of these bands, 0.56 eV, is well under HSE06's, 2.02, but HSE06 can overstate the gaps of such compounds, so either may be the nearer.", "The real crystal may be a metal, without these band edges.", "The remaining notes are on the crystal's structure and ground state.", "Without a U, the gap in r²SCAN of a compound with moments on an open d shell can be several times too narrow.", "The ground state leaves out spin–orbit coupling, which is strong on Ru, and can change or remove the moments, and with them the order and any gap."]}, "run_times": {"this_property": ["r²SCAN single point with band energies, 6 runs (28 atoms, 320 k-points, spin-polarised): from 1.8 min to 5.3 min (both of those: bands at 320 k-points) on 16 vCPUs (AMD EPYC), summing to 18 min.", "BoltzTraP2, band interpolation and Boltzmann transport (28 atoms, 12 bands, 656 irreducible k-points): 36 s on 4 vCPUs (Intel Xeon).", "Together these used 4.7 vCPU-hours."]}}